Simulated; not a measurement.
{"formula": "SrAuVTe3", "space_group": "P2_1/m", "property": "Bader charges", "method": {"name": "r²SCAN+rVV10, with Bader's analysis of the density", "program": "our DFT code", "known_error": "In our tests on over 100 crystals, our DFT code's and VASP's mean charges of an element differed by 0.01 e in the median, and by about 0.3 e at most, in perchlorates, where our DFT code's match a calculation with all the electrons."}, "notes": ["Sites are numbered by element in the order of the structure's list, and are given only where an element's atoms differ by 0.05 e or more.", "A Bader charge is not an oxidation state: in a salt it's usually smaller, and in an alloy it also counts how the atoms share the space.", "Our own script averages the atoms' charges, and gives any maximum of the density on a bond between two like atoms of a non-metal or metalloid to those atoms.", "Electrons between the atoms, as in an electride, count as an atom's unless the density has a maximum there.", "The values leave out spin–orbit coupling.", "The remaining notes are on the crystal's structure and ground state.", "r²SCAN+rVV10 can give a metal moments that are too large, or that the real one lacks, and can choose the wrong order."], "structure": {"cell": {"a": 8.118, "b": 4.221, "c": 9.792, "beta": 103.41}, "sites": [["Sr", "2e", 0.202, 0.25, 0.2654], ["Au", "2e", 0.083, 0.25, 0.5882], ["V", "2e", 0.6724, 0.25, 0.1644], ["Te", "2e", 0.1074, 0.25, 0.8714], ["Te", "2e", 0.5633, 0.25, 0.8663], ["Te", "2e", 0.7073, 0.25, 0.4538]], "relaxed_in": "r²SCAN+rVV10", "starting_structure": "a calculated one from the Open Quantum Materials Database"}, "values": {"mean_charges_e": {"Sr": 1.46, "Au": -0.34, "V": 1.17, "Te": -0.76}, "charges_of_unlike_sites_e": {"Te1": -0.82, "Te2": -1.0, "Te3": -0.48}, "mean_basin_volumes_Å3": {"Sr": 19.7, "Au": 22.7, "V": 12.7, "Te": 36.0}}, "ground_state": {"method": "r²SCAN+rVV10", "program": "our DFT code", "energy_above_hull_meV_per_atom": 119, "magnetic_order": "ferromagnetic"}, "run_times": {"this_property": ["Our DFT code, r²SCAN+rVV10 single point with Bader charges (12 atoms, 280 k-points, spin-polarised): 70 s on 16 vCPUs (AMD EPYC)."]}}